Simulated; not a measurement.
{"material": "amorphous SiO₂/largely crystalline HfO₂ with an oxide layer of 50% Dy and 50% Ta", "family": "dipole layers between amorphous silica and largely crystalline hafnia", "design": {"dopant": "Ta", "codopant": "Dy", "share": 50}, "added_cations_1e14_per_cm2": {"Dy": 3.63, "Ta": 3.63}, "method": "Learned potentials made this structure. NEP89 quenched the two films, and PET-MAD relaxed them, and then, with every mass set to 25 u, melted the middle of the stack at 5000 K, held it at 3200 K for 4.5 ps, cooled it to 1400 K in 9 ps and then to 100 K, and relaxed it. r²SCAN in our DFT code at 500 eV (PAW, Γ point, dipole correction) then relaxed it for up to 12 steps, towards 0.12 eV/Å. Atoms tagged 0 stayed where the potentials put them, and those tagged 2 moved as one body. The undoped stacks' and crystalline oxides' values were calculated beforehand in our DFT code, with the same PAW files. A threshold shift is the vacuum step of a blank, which is the same stack with a layer of HfO₂, less this stack's. The learned potential is poor for open 4f shells, so it melted Y in place of Dy, and only the DFT relaxation tells the two apart. There Dy is trivalent, with its 4f electrons held in the core, so their levels are left out of the gap.", "check_against_measurements": "This method missed its check: for six elements, differences between mean shifts were 0.32 V off, where 0.25 was allowed and predicting no change gives 0.44. That supports a large change's direction, and not its size. The other quantities are unchecked. Measured with Dy alone, in other stacks: about −0.25 V from a 1 nm cap, of which an unknown share reached the interface (Van Elshocht et al., Journal of Vacuum Science and Technology B 27, 209, 2009).", "limits": "There is no silicon channel, gate metal or fixed charge, and the layer was put at the interface by hand. The potentials have no explicit long-range electrostatics. PET-MAD's energies favour large dipoles more than r²SCAN's do, so it probably exaggerates differences between layers. The slab's free faces can set its gap. The melt's height is fixed by an assumed volume for each oxide, which the added thickness mostly repeats.", "note": "This is one small glass. Its step scatters from glass to glass by 0.6 to 1.2 V, depending on the layer, so only the mean of many is a prediction. A state's shares are as our DFT code divides it among the atoms, and another division would give other shares.", "caution": "Some of these results are doubtful; see the notes after them.", "zero_of_the_shifts": "The blank only adds HfO₂ to HfO₂, which should shift nothing, yet its vacuum step lies 0.26 ± 0.05 V from that of the stack with no layer, for an unknown cause. So the zero of these shifts is unsure by about that much, and those from the blank were mostly more negative than the measured ones. This layer's mean shift is negative from the blank and positive from the stack with no layer, so the calculation doesn't show which way it moves a threshold.", "threshold_shift_of_all_cells_V": {"mean": -0.116, "standard_error": 0.074, "cells": 128, "mean_from_the_stack_with_no_layer": 0.149}, "r2SCAN": {"vacuum_step_hafnia_less_silica_eV": -1.482, "slab_gap_eV": 3.944, "highest_filled_state_shares": {"Si": 0.02, "O": 0.95, "Hf": 0.0, "Ta": 0.0, "Dy": 0.03}, "lowest_empty_state_shares": {"Si": 0.0, "O": 0.39, "Hf": 0.6, "Ta": 0.01, "Dy": 0.0}, "threshold_shift_V": -0.493, "largest_force_left_eV_per_angstrom": 0.102, "dopants": {"Dy": {"effective_coordination_number": 4.58, "oxygen_bond_angstrom": 2.229, "share_of_its_oxygens_on_Si": 0.28, "share_of_its_oxygens_on_Hf": 0.33}, "Ta": {"effective_coordination_number": 4.64, "oxygen_bond_angstrom": 1.926, "share_of_its_oxygens_on_Si": 0.05, "share_of_its_oxygens_on_Hf": 0.63}}, "Si_O_Si_bridges": 46, "oxygens_on_one_Si": 4, "O_O_bonds": 0}, "structure_from_the_learned_potentials": {"cell_angstrom": [10.5, 10.5, 30.0], "elements": "Si Si O O O Si O Si Si O O Si O O Si O O O O O O Si O O Si Si Si Si O O O Si O O O O Si O Si O O O O O Si O O O Si O O Si O Si O O Si O O O Si O Si O O O O O Si O Si O O O O Hf O Hf O Hf O O Hf O Hf Hf O O Hf O O O Hf O Hf O Hf O O O Hf O Hf O Hf Hf O Hf O O O O O O O O O O O O Hf O O O O Hf Hf O O Hf O O O Hf Hf Hf O Hf O O Hf O O O O O O Ta O Dy Ta O O Dy O O O O Dy O O Dy O O O Ta Ta O", "tags": "011011000100011110110110101111011001110111111100100100111010000011000100212111112222122221121212211111221112212111212121221212121222212221112211111111111111111111111111", "positions_angstrom": [[5.265, 9.789, 6.436], [7.589, 5.745, 9.446], [1.317, 5.844, 13.755], [4.364, 3.748, 6.841], [8.638, 5.174, 10.574], [1.384, 4.559, 12.825], [2.082, 4.79, 7.491], [4.171, 7.804, 8.449], [0.012, 1.104, 7.163], [3.367, 9.706, 12.161], [4.382, 6.175, 8.169], [0.307, 8.926, 6.171], [2.952, 1.602, 7.646], [9.453, 1.33, 13.427], [9.328, 8.292, 11.62], [8.244, 3.983, 13.173], [6.309, 5.488, 12.308], [5.263, 8.869, 7.813], [9.936, 2.763, 11.119], [9.199, 9.858, 11.884], [6.665, 4.502, 8.962], [3.85, 8.254, 11.592], [1.796, 2.93, 9.386], [0.81, 10.486, 6.274], [8.463, 0.018, 13.206], [8.231, 9.89, 6.408], [1.522, 7.356, 13.193], [6.57, 6.976, 11.788], [3.892, 1.669, 12.257], [1.302, 1.126, 12.166], [0.596, 0.721, 8.661], [6.846, 3.952, 12.468], [2.901, 4.074, 12.718], [3.448, 6.298, 5.8], [4.139, 8.991, 5.51], [8.528, 9.541, 14.494], [2.767, 0.627, 11.709], [6.888, 3.073, 11.065], [2.056, 1.378, 8.979], [2.683, 7.247, 12.055], [9.417, 8.082, 10.017], [4.219, 6.479, 15.329], [6.657, 6.872, 10.168], [5.482, 3.314, 13.198], [10.011, 4.298, 10.544], [1.975, 8.252, 14.429], [1.498, 8.148, 5.38], [10.365, 4.466, 8.968], [0.006, 2.082, 12.499], [6.758, 9.815, 5.75], [2.825, 8.132, 7.591], [5.853, 3.43, 9.87], [8.307, 6.558, 8.261], [2.994, 7.885, 5.983], [3.959, 8.161, 9.989], [2.827, 0.555, 10.097], [4.176, 3.287, 12.212], [8.932, 0.849, 6.8], [0.089, 7.758, 12.508], [9.318, 9.075, 5.482], [3.603, 5.219, 7.061], [0.397, 2.699, 7.052], [4.455, 2.186, 7.447], [5.073, 0.924, 6.61], [4.514, 3.854, 10.724], [0.704, 4.973, 11.41], [5.297, 2.321, 8.846], [10.45, 8.149, 7.59], [1.056, 3.74, 8.161], [5.32, 7.919, 12.187], [9.045, 8.014, 8.419], [8.076, 9.159, 7.841], [2.054, 5.736, 24.56], [4.782, 7.995, 17.317], [9.05, 5.736, 24.557], [9.194, 8.694, 19.182], [5.571, 7.159, 20.766], [3.85, 5.961, 20.532], [7.186, 2.231, 15.034], [7.316, 0.608, 20.493], [9.043, 2.927, 24.616], [2.049, 0.486, 24.566], [0.301, 1.778, 24.194], [0.305, 0.524, 22.61], [8.954, 3.33, 19.14], [9.056, 9.615, 23.097], [9.055, 0.487, 24.568], [0.3, 3.25, 22.808], [3.802, 7.026, 24.192], [5.644, 0.734, 16.752], [5.536, 4.648, 21.013], [5.552, 8.176, 24.619], [7.233, 6.036, 20.421], [5.547, 0.485, 24.553], [2.119, 8.941, 18.712], [7.31, 0.519, 22.61], [2.053, 4.363, 23.089], [7.227, 4.52, 19.099], [1.963, 4.984, 20.77], [2.631, 9.83, 16.797], [5.576, 3.357, 19.41], [5.545, 9.849, 20.927], [9.047, 4.361, 23.09], [7.288, 5.772, 22.61], [0.075, 5.91, 20.527], [3.86, 0.759, 20.514], [0.284, 10.067, 18.918], [5.545, 4.366, 23.093], [2.054, 2.928, 24.617], [8.913, 7.208, 20.556], [2.052, 8.178, 24.618], [9.496, 7.861, 17.352], [2.073, 9.93, 20.839], [2.063, 2.03, 17.327], [7.306, 8.496, 22.807], [7.18, 1.947, 18.843], [5.547, 5.734, 24.571], [9.107, 9.889, 20.961], [3.79, 0.517, 22.605], [4.077, 2.094, 18.73], [5.553, 9.607, 23.089], [5.544, 2.926, 24.617], [0.681, 7.439, 19.331], [3.803, 8.492, 22.8], [8.986, 1.843, 20.59], [3.797, 1.776, 24.186], [2.263, 3.301, 18.821], [3.799, 3.24, 22.792], [7.493, 5.866, 15.563], [7.301, 7.025, 24.194], [0.305, 8.496, 22.797], [0.306, 5.773, 22.605], [7.294, 3.246, 22.798], [0.397, 0.926, 20.479], [0.305, 7.03, 24.188], [2.054, 9.614, 23.091], [3.806, 5.769, 22.608], [5.476, 8.508, 19.184], [6.836, 7.042, 18.624], [3.412, 7.647, 19.62], [7.298, 1.78, 24.188], [9.057, 8.176, 24.62], [10.21, 5.854, 15.761], [5.596, 1.894, 20.818], [0.501, 3.339, 13.476], [3.675, 1.568, 15.236], [4.024, 4.692, 18.982], [3.551, 8.154, 15.692], [1.942, 7.54, 17.121], [8.783, 7.602, 15.321], [0.531, 6.277, 17.392], [9.913, 5.233, 18.711], [4.66, 9.318, 14.82], [5.747, 5.951, 16.816], [0.35, 2.678, 19.228], [3.921, 10.084, 18.864], [6.979, 0.403, 12.798], [7.357, 9.633, 19.028], [8.909, 4.091, 15.138], [9.037, 4.591, 20.979], [8.699, 3.0, 17.092], [5.46, 0.787, 14.19], [5.738, 3.625, 17.144], [8.013, 7.545, 12.312], [2.241, 1.997, 20.573], [3.564, 0.976, 16.942], [6.859, 2.193, 16.827], [1.689, 4.848, 17.634]]}, "structure_after_r2SCAN": {"cell_angstrom": [10.5, 10.5, 30.0], "elements": "Si Si O O O Si O Si Si O O Si O O Si O O O O O O Si O O Si Si Si Si O O O Si O O O O Si O Si O O O O O Si O O O Si O O Si O Si O O Si O O O Si O Si O O O O O Si O Si O O O O Hf O Hf O Hf O O Hf O Hf Hf O O Hf O O O Hf O Hf O Hf O O O Hf O Hf O Hf Hf O Hf O O O O O O O O O O O O Hf O O O O Hf Hf O O Hf O O O Hf Hf Hf O Hf O O Hf O O O O O O Ta O Dy Ta O O Dy O O O O Dy O O Dy O O O Ta Ta O", "tags": "011011000100011110110110101111011001110111111100100100111010000011000100212111112222122221121212211111221112212111212121221212121222212221112211111111111111111111111111", "positions_angstrom": [[5.265, 9.789, 6.436], [7.564, 5.763, 9.445], [1.102, 5.951, 13.754], [4.364, 3.748, 6.841], [8.608, 5.211, 10.577], [1.308, 4.663, 12.823], [2.082, 4.79, 7.491], [4.171, 7.804, 8.449], [0.012, 1.104, 7.163], [3.336, 9.771, 12.168], [4.382, 6.175, 8.169], [0.307, 8.926, 6.171], [2.952, 1.602, 7.646], [9.322, 1.412, 13.347], [9.198, 8.4, 11.619], [8.081, 4.05, 13.344], [6.223, 5.526, 12.311], [5.263, 8.869, 7.813], [9.882, 2.824, 11.105], [8.824, 9.939, 11.828], [6.665, 4.502, 8.962], [3.783, 8.298, 11.606], [1.795, 2.93, 9.383], [0.81, 10.486, 6.274], [8.215, 0.207, 13.158], [8.231, 9.89, 6.408], [1.376, 7.476, 13.23], [6.505, 7.004, 11.772], [3.674, 1.798, 12.331], [1.164, 1.069, 12.117], [0.596, 0.721, 8.661], [6.75, 3.991, 12.513], [2.872, 4.327, 12.695], [3.448, 6.298, 5.8], [4.139, 8.991, 5.51], [8.269, 9.758, 14.462], [2.672, 0.666, 11.718], [6.839, 3.131, 11.107], [2.056, 1.378, 8.979], [2.602, 7.347, 12.154], [9.361, 8.141, 10.022], [3.929, 6.782, 15.608], [6.608, 6.882, 10.154], [5.347, 3.376, 13.186], [9.983, 4.349, 10.533], [1.775, 8.368, 14.498], [1.498, 8.148, 5.38], [10.365, 4.466, 8.968], [-0.054, 2.124, 12.478], [6.758, 9.815, 5.75], [2.825, 8.132, 7.591], [5.828, 3.444, 9.875], [8.307, 6.558, 8.261], [2.994, 7.885, 5.983], [3.894, 8.148, 9.996], [2.831, 0.594, 10.115], [4.049, 3.394, 12.191], [8.932, 0.849, 6.8], [0.025, 8.005, 12.477], [9.318, 9.075, 5.482], [3.603, 5.219, 7.061], [0.397, 2.699, 7.052], [4.455, 2.186, 7.447], [5.073, 0.924, 6.61], [4.454, 3.858, 10.687], [0.651, 5.059, 11.394], [5.297, 2.321, 8.846], [10.45, 8.149, 7.59], [1.056, 3.74, 8.161], [5.264, 7.96, 12.184], [9.045, 8.014, 8.419], [8.076, 9.159, 7.841], [1.512, 6.235, 24.718], [4.411, 8.342, 17.56], [8.508, 6.235, 24.715], [8.525, 9.061, 19.309], [5.064, 7.579, 20.811], [3.309, 6.404, 20.67], [6.789, 2.535, 15.244], [6.793, 1.121, 20.67], [8.501, 3.426, 24.774], [1.507, 0.985, 24.724], [-0.241, 2.277, 24.352], [-0.237, 1.023, 22.769], [8.442, 3.809, 19.313], [8.514, 10.114, 23.255], [8.513, 0.986, 24.726], [-0.242, 3.75, 22.966], [3.26, 7.525, 24.35], [5.202, 1.096, 16.997], [5.017, 5.107, 21.167], [5.01, 8.675, 24.778], [6.768, 6.506, 20.602], [5.005, 0.985, 24.711], [1.59, 9.353, 18.846], [6.768, 1.018, 22.768], [1.511, 4.863, 23.247], [6.641, 5.093, 19.161], [1.442, 5.45, 20.97], [2.243, 10.163, 16.885], [5.031, 3.818, 19.567], [5.013, 10.315, 21.093], [8.505, 4.86, 23.249], [6.746, 6.271, 22.768], [-0.42, 6.372, 20.681], [3.308, 1.208, 20.663], [-0.263, 10.44, 19.064], [5.003, 4.865, 23.251], [1.512, 3.427, 24.775], [8.466, 7.673, 20.804], [1.51, 8.677, 24.776], [9.063, 8.27, 17.474], [1.533, 10.391, 21.001], [1.584, 2.367, 17.403], [6.764, 8.996, 22.966], [6.663, 2.488, 19.052], [5.005, 6.233, 24.729], [8.552, 10.35, 21.089], [3.248, 1.016, 22.763], [3.57, 2.515, 18.862], [5.011, 10.106, 23.247], [5.002, 3.425, 24.775], [0.206, 7.826, 19.442], [3.261, 8.992, 22.958], [8.466, 2.332, 20.773], [3.255, 2.276, 24.344], [1.725, 3.646, 18.885], [3.257, 3.739, 22.95], [7.087, 6.186, 15.762], [6.759, 7.524, 24.352], [-0.237, 8.996, 22.956], [-0.236, 6.272, 22.763], [6.752, 3.745, 22.956], [-0.169, 1.315, 20.591], [-0.237, 7.529, 24.346], [1.512, 10.113, 23.249], [3.264, 6.268, 22.767], [5.008, 9.017, 19.36], [6.69, 7.74, 18.902], [2.869, 8.109, 19.812], [6.756, 2.279, 24.346], [8.515, 8.675, 24.778], [9.823, 6.27, 15.855], [5.038, 2.363, 20.984], [0.549, 3.346, 13.398], [3.341, 1.881, 15.34], [3.474, 5.121, 19.128], [3.213, 8.459, 15.866], [1.543, 7.898, 17.279], [8.378, 7.936, 15.471], [0.082, 6.696, 17.539], [9.414, 5.677, 18.866], [4.348, 9.609, 15.005], [5.42, 6.314, 17.111], [-0.208, 3.049, 19.282], [3.394, 10.514, 19.014], [6.73, 0.712, 12.906], [6.816, 10.234, 19.16], [8.456, 4.497, 15.359], [8.483, 5.065, 21.116], [8.186, 3.447, 17.282], [5.198, 1.082, 14.317], [5.222, 4.008, 17.262], [7.95, 7.546, 12.314], [1.682, 2.433, 20.667], [3.125, 1.339, 17.046], [6.369, 2.586, 17.021], [1.153, 5.201, 17.735]]}, "notes_on_the_results": {"known_limit": "Where our DFT code holds a lanthanide's 4f shell in the core, it uses pslibrary's PAW files with an added f projector. That projector was set by agreement with VASP, so a repeat in VASP isn't wholly independent. "}, "run_times": ["melt and quench of 2 cells with the learned potential PET-MAD, 64 runs (168 atoms): 2,017 to 6,355 s each on 4 vCPUs (AMD EPYC, Intel Xeon).", "r²SCAN relaxation in our DFT code, 128 runs (168 atoms): 111 to 1,017 s each on 16 vCPUs (AMD EPYC, Intel Xeon).", "HSE06 single point in our DFT code, 4 runs (168 atoms): 610 to 1,222 s each on 16 vCPUs (AMD EPYC, Intel Xeon)."]}